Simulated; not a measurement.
{"formula": "Sn4GeSe5", "space_group": "I4", "property": "effective masses", "method": {"name": "r²SCAN+rVV10 without spin–orbit coupling or phonons, as the bare bands' conductivity masses, averaged over each edge's carriers at 300 K", "program": "The DFT code and BoltzTraP2 26.3.1", "known_error": "In our tests against HSE06 with spin–orbit coupling, r²SCAN's mean masses were 8% off for the electrons of 12 semiconductors and 13% off for the holes of nine, which were mostly too light."}, "notes": ["A carrier's mass is the harmonic mean over directions.", "The distance to the next band is the least at one k-point, among the states within 0.1 eV of the edge.", "Spin–orbit coupling on its heavy atoms can change the masses markedly.", "Coordinates of k are in the reciprocal axes of the conventional cell.", "The remaining notes are on the crystal's structure and ground state.", "With spin–orbit coupling a gap in r²SCAN+rVV10 is usually too narrow, so it needn't be nearer the real one than the gap without."], "caution": "The crystal's structure or ground state is in some doubt; see the notes after the results.", "values": {"electron_mass_mₑ": 0.18, "electron_masses_by_direction_mₑ": {"in the ab plane": 0.17, "along c": 0.2}, "electron_density_of_states_mass_mₑ": 1.7, "effective_density_of_conduction_states_at_300_K_per_cm3": 5.5e+19, "conduction_bottom_at": "near k = (0.39, 0.04, 0.45)", "distance_to_the_next_conduction_band_eV": 0.35, "hole_mass_mₑ": 0.25, "hole_masses_by_direction_mₑ": {"in the ab plane": 0.22, "along c": 0.35}, "hole_density_of_states_mass_mₑ": 1.2, "effective_density_of_valence_states_at_300_K_per_cm3": 3.4e+19, "valence_top_at": "near k = (0.48, 0.03, 0.44)", "distance_to_the_next_valence_band_eV": 0.29}, "structure": {"cell": {"a": 9.36, "c": 5.984}, "sites": [["Sn", "8c", 0.1005, 0.3005, 0], ["Ge", "2a", 0, 0, 0.4804], ["Se", "2a", 0, 0, 0.0498], ["Se", "8c", 0.099, 0.2902, 0.525]], "relaxed_in": "r²SCAN+rVV10", "starting_structure": "a calculated one from the Alexandria database"}, "ground_state": {"method": "r²SCAN+rVV10", "program": "dft", "energy_above_hull_meV_per_atom": 54, "magnetic_order": "none"}, "notes_on_the_results": {"notes": ["The remaining notes are on the crystal's structure and ground state.", "In r²SCAN+rVV10, a gap as narrow as this crystal's is often half the real one, or less."]}, "run_times": {"this_property": ["r²SCAN+rVV10 single point with band energies, 6 runs (10 atoms, 96 k-points): from 9 s (bands at 42 k-points) to 31 s (bands at 320 k-points) on 16 vCPUs (AMD EPYC), summing to 2.2 min.", "r²SCAN+rVV10 single point with band energies (10 atoms, 96 k-points, bands at 1 k-point): 12 s on 4 vCPUs (AMD EPYC).", "BoltzTraP2, band interpolation and Boltzmann transport (10 atoms, 6 bands, 751 irreducible k-points): 30 s on 4 vCPUs (AMD EPYC).", "Together these used 38 vCPU-minutes."]}}